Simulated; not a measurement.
{"formula": "HgCdF6", "space_group": "R-3", "property": "relaxed structure and formation energy", "method": {"name": "r²SCAN", "program": "our DFT code", "known_error": "On oxides and halides in our tests, it missed measured formation enthalpies by 0.07 eV per atom and volumes by 1% on average. Its competing phases and elements may have used any of our builds. Put on one zero, their energies agreed within 0.13 meV per atom in nine of ten, but about one magnetic run in fifty ended in another state."}, "notes": ["DFT took every step of the relaxation. No distortion of lower symmetry was looked for, except any that an order of spins or orbitals brings, so the crystal may be unstable against one.", "The values with spin–orbit coupling rest on a further run, with no atom moved and the spins started along c. All the others leave it out. In our tests on six compounds, our DFT code and VASP differed by 0.01 eV per atom on average in the coupling's effect on the formation energy.", "The hull is built from a list of measured and predicted phases of these elements, in the same method. Most of those were relaxed by a learned potential and then loosely by DFT, which in a few left the potential's cell as it was.", "The formation energy is relative to solid Hg, hcp Cd and F₂ molecules.", "Our list of phases has no other structure of this formula, so none was compared.", "Its gap is called direct or indirect in the zone of the magnetic cell, which is twice as large as the crystal's primitive cell and folds its bands.", "r²SCAN can choose the wrong magnetic order, or give one to a crystal that really has none."], "caution": "Some of these results are doubtful; see the notes after them.", "values": {"formation_energy_eV_per_atom": -1.514, "energy_above_hull_meV_per_atom": 89, "cohesive_energy_eV_per_atom": 2.36, "band_gap_eV": 0.93, "gap_is_direct": false, "least_direct_gap_eV": 0.95, "density_g_per_cm3": 5.97, "volume_Å3_per_atom": 14.84, "magnetic_order": "antiferromagnetic", "kind_of_order_is_decided_in_this_method": true, "net_moment_μB_per_formula_unit": 0.0, "formation_energy_with_spin_orbit_eV_per_atom": -1.526, "band_gap_with_spin_orbit_eV": 0.89, "dimensions_of_bonding": 3, "is_polar": false, "nearest_neighbours_Å": {"Hg–F": 2.08, "Cd–F": 2.21}, "neighbours": {"Hg": "6 F at 2.08 Å [HgF₆ octahedron]", "Cd": "6 F at 2.21 Å [CdF₆ octahedron]", "F": "1 Hg at 2.08 Å and 1 Cd at 2.21 Å (Hg–F–Cd 133°)"}, "shortest_distances_of_other_pairs_Å": {"Hg–Cd": 3.93}, "lowest_mixture_of_other_formulas": [{"formula": "HgF4", "space_group": "P2_1/c", "share_of_atoms": 0.625, "formation_energy_eV_per_atom": -1.067, "structure_is_from": "our own calculations"}, {"formula": "CdF2", "space_group": "Fm-3m", "share_of_atoms": 0.375, "formation_energy_eV_per_atom": -2.495, "structure_is_from": "the Materials Project"}], "energy_above_that_mixture_meV_per_atom": 89}, "structure": {"cell": {"a": 5.186, "c": 15.294}, "sites": [["Hg", "3a", 0, 0, 0], ["Cd", "3b", 0, 0, 0.5], ["F", "18f", -0.0062, 0.319, 0.0811]], "relaxed_in": "r²SCAN", "before_relaxation": {"source": "a calculated one from the Alexandria database", "space_group": "R-3", "cell": {"a": 5.362, "c": 15.448}, "sites": [["Hg", "3a", 0, 0, 0], ["Cd", "3b", 0, 0, 0.5], ["F", "18f", 0.0008, 0.321, 0.0817]]}}, "notes_on_the_results": {"notes": ["Through its 6 F, Hg shares corners with 6 Cd. Through its 6 F, Cd shares corners with 6 Hg.", "Started from a learned potential's guess instead, DFT relaxes the crystal into another form, which isn't clearly lower.", "At its size, the gap in r²SCAN is typically 20 to 40% too narrow, by our tests, and can be under half the real one."]}, "run_times": {"relaxation_and_ground_state": ["The learned potential PET-MAD, first guess at the structure, which DFT may not use (8 atoms): 16 s on 4 vCPUs (AMD EPYC).", "Our DFT code, r²SCAN single point, 15 runs: from 5 s (8 atoms, 100 k-points, light settings) to 41 s (8 atoms, 392 k-points, spin-polarised) on 4 vCPUs (Intel Xeon), summing to 4.3 min.", "Our DFT code, r²SCAN single point, 5 runs (16 atoms, spin-polarised): from 6 s (64 k-points, light settings) to 15 s (196 k-points) on 16 vCPUs, summing to 51 s.", "Our DFT code, r²SCAN relaxation, 7 runs (8 atoms): from 4 s (196 k-points, spin-polarised, 2 steps) to 47 s (320 k-points, spin-polarised, 11 steps) on 16 vCPUs, summing to 2.7 min.", "Our DFT code, r²SCAN relaxation (8 atoms, 81 k-points, spin-polarised, 7 steps): 35 s on 4 vCPUs (Intel Xeon).", "Our DFT code, r²SCAN single point with band energies, 2 runs (16 atoms, 196 k-points, spin-polarised): 14 s (bands at 22 k-points) and 24 s (bands at 89 k-points) on 16 vCPUs (Intel Xeon).", "Our DFT code, r²SCAN single point with band energies (16 atoms, 50 k-points, bands at 8 k-points, spin-polarised): 26 s on 4 vCPUs (Intel Xeon).", "Our DFT code, r²SCAN+SOC single point with band energies (16 atoms, 50 k-points, bands at 8 k-points): 14 s on 16 vCPUs (Intel Xeon).", "Together these used 93 vCPU-minutes."]}}